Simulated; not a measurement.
{"material": "Fd-3m LuRh₂(110) on Im-3m Cr(110)", "family": "joints between two conductors", "design": {"substrate": "Cr", "film": "LuRh2", "fit": 1}, "method": "One abrupt interface between two stoichiometric slabs in vacuum, at 0 K, with the film strained to the substrate. Indices are on the axes of each space group's standard setting. Each crystal was relaxed beforehand in r²SCAN+rVV10 in VASP. The learned potential PET-MAD ranked its faces and endings, and with D3 chose the arrangement, and but for magnetic metals and some other magnets set the film's thinning and inner displacements and each slab's far face, which DFT holds as they are. r²SCAN+rVV10 in our DFT code (PAW, 480 eV, dipole correction) relaxed up to 6 Å on each side of the interface, and the same atoms of each slab alone, for up to three pairs of endings. The values are those of the pair with the highest work of separation less the cost of its two cuts, which is the potential's less what the bare slabs gain in DFT.", "check_against_measurements": {"summary": "The works were compared with published values for 30 pairs. The 6 pairs of solid elements, whose values rest on estimated surface energies, were 0.27 J/m² off (root mean square), but the 24 of a metal on a carbide, nitride or boride, mostly measured as liquid drops and then raised by 28% (the median by which the solid metals' calculated surface energies exceed their liquids' measured surface tensions), were 1.3 J/m² too high on average, and their differences hardly beat predicting none (1.15 against 1.26 J/m²). The work functions of 41 faces, nearly all of elements, were 0.31 eV off, and 0.11 eV too low on average. Works between other compounds, and the distance, are unchecked. About a fifth of the library was added after this comparison: most of its magnets, ordered alloys and semimetals, every crystal of over 24 atoms, and those with Pr, Nd or a noble gas.", "properties": {"work of separation": {"bar": "missed, with an error in a change of 1.18 J/m², against a bar of 0.45 and 1.44 for predicting no change", "least_change_taken_as_resolved": "1.45 J/m²"}, "contact potential": {"bar": "missed, with an error in a change of 0.41 eV, against a bar of 0.30 and 0.82 for predicting no change", "least_change_taken_as_resolved": "0.45 eV"}}}, "known_limit": "Where our DFT code holds a lanthanide's 4f shell in the core, it uses pslibrary's PAW files with an added f projector. That projector was set by agreement with VASP, so a repeat in VASP isn't wholly independent.", "warnings": ["r²SCAN makes chromium's moments several times too large, and its real order is a spin-density wave, so these values needn't be real chromium's.", "The 4f electrons of Lu are held in the core, as for a trivalent atom, by pslibrary's PAW files with an added f projector that was set by agreement with VASP.", "Chromium's calculated lattice constant is 2.3% over the measured one, so the strains aren't real chromium's.", "Nothing tests how far the two crystals would react in time, or whether this interface could be grown. Other faces, endings or oxygen contents can give very different values."], "substrate": {"formula": "Cr", "space_group": "Im-3m", "lattice_lengths_A": [2.951, 2.951, 2.951], "face": "(110)", "cells_in_the_ending": 1, "outer_planes_before_relaxing": "Cr₂, Cr₂ at 2.1 Å", "space_group_note": "The group is that without the spins. The cell was relaxed in a magnetic order of lower symmetry.", "bare_work_function_eV": 4.78}, "film": {"formula": "LuRh2", "space_group": "Fd-3m", "lattice_lengths_A": [7.389, 7.389, 7.389], "face": "(110)", "cells_in_the_ending": 1, "outer_planes_before_relaxing": "Rh₂, Lu₂Rh₂ at 1.3 Å, Rh₂ at 2.6 Å", "on_the_relaxed_bare_face": "each element's outermost atom lies at a depth of 0.0 Å for Rh and 1.0 Å for Lu", "note": "The lattice lengths are the unstrained crystal's, and the bare levels the strained film's.", "bare_work_function_eV": 4.36}, "fit": "1 cell of LuRh₂(110) on 3 of Cr(110), with [1-10] along [1-11], in 36.9 Å² and 66 atoms; the film is strained by −2.2% and −2.2% in the plane and +2.2% along its normal", "values": {"work_of_separation_J_per_m2": 4.24, "shortest_distance_across_A": 2.4, "contact_potential_eV": -0.42}, "standard_errors": {}, "definitions": {"work_of_separation_J_per_m2": "The energy to part the interface into two relaxed slabs, with the film still strained.", "shortest_distance_across_A": "The shortest distance between an atom of the substrate and one of the film.", "contact_potential_eV": "The film's work function less the substrate's, on the bare faces that join."}, "search": ["the learned potential PET-MAD, with D3's dispersion, relaxed 30 placings of 3 pairs of endings, and has a work of separation of 5.60 J/m² for this one", "Cr ends, before relaxing and in one cell of its face, in Cr₂, Cr₂ at 2.1 Å", "LuRh₂ ends, before relaxing and in one cell of its face, in Rh₂, Lu₂Rh₂ at 1.3 Å, Rh₂ at 2.6 Å", "the potential has no spin, and was given V in place of Cr", "in the search, magnetic Cr kept its bulk's structure throughout"], "other_endings": ["in the same DFT with LuRh₂ ending in Rh, Lu₂Rh₂ at 1.3 Å, Rh₂ at 2.6 Å (the cut goes through a plane of Rh₂, and leaves it partly filled, with Rh), which ranks 0.23 J/m² behind: contact potential −0.60 eV and work of separation 3.94 J/m², with a bare work function of 4.18 eV for LuRh₂ and Rh–Cr nearest across (its joined cell's furthest atom, of Rh, moved 0.80 Å)", "in the same DFT with LuRh₂ ending in Lu₂Rh₂, Rh₂ at 1.3 Å, Lu₂Rh₂ at 2.6 Å, which ranks 0.43 J/m² behind: contact potential −0.90 eV and work of separation 3.80 J/m², with a bare work function of 3.88 eV for LuRh₂ and Rh–Cr nearest across (its joined cell's furthest atom, of Lu, moved 0.22 Å)"], "bonding": "shortest distance across 2.40 Å (Rh–Cr, the film's atom first); contacts within 1.17 times their covalent radii and 0.7 Å of both atoms' shortest: Rh–Cr 37.9 per nm² at 2.40–2.95 Å, Lu–Cr 10.8 per nm² at 3.21–3.37 Å", "magnetism": ["bulk Cr is antiferromagnetic, with 2.7 µB on Cr, which came lowest from 3 collinear starts in VASP's r²SCAN before it was relaxed, by 293 meV for each magnetic atom; longer and non-collinear orders weren't tried, and the real crystal's may differ", "in our DFT code's spheres, which differ from VASP's, its magnetic atoms nearest the interface have 2.5 to 2.7 µB on Cr, against 3.0 µB on Cr at the bare face; inside the slab they have 2.5 µB on Cr", "Cr's cells are counted as magnetic ones, and its slab's moments needn't cancel", "with spins started as in the bulk, the joined cell has −0.2 µB, and its parts 0.0"], "moments_of_the_structures_atoms_bohr_magnetons": [3.01, -3.02, 2.53, -2.53, 2.49, -2.49, 2.47, -2.48, 2.54, -2.4, 2.46, -2.73, 3.02, -3.02, 2.53, -2.53, 2.5, -2.49, 2.47, -2.48, 2.52, -2.28, 2.46, -2.73, 3.02, -3.02, 2.53, -2.53, 2.5, -2.49, 2.48, -2.47, 2.52, -2.4, 2.55, -2.74, -0.0, -0.0, -0.02, -0.02, -0.01, -0.01, -0.0, -0.0, -0.0, 0.0, 0.0, 0.0, 0.0, 0.0, -0.01, -0.01, 0.02, 0.02, 0.0, 0.0, -0.0, 0.02, 0.01, 0.01, 0.0, 0.0, 0.0, 0.12, -0.01, -0.01], "structure": {"cell_A": [[2.951, 4.173, 0.0], [-5.902, 4.173, 0.0], [0.0, 0.0, 38.4]], "symbols": "Cr Cr Cr Cr Cr Cr Cr Cr Cr Cr Cr Cr Cr Cr Cr Cr Cr Cr Cr Cr Cr Cr Cr Cr Cr Cr Cr Cr Cr Cr Cr Cr Cr Cr Cr Cr Lu Lu Rh Rh Rh Rh Lu Lu Rh Rh Rh Rh Lu Lu Rh Rh Rh Rh Lu Lu Rh Rh Rh Rh Lu Lu Rh Rh Rh Rh", "substrate_atoms": 36, "positions_from_the_learned_potential_A": [[-2.95, 6.26, 7.25], [-1.48, 4.17, 7.25], [-2.95, 4.17, 9.34], [-1.48, 6.26, 9.34], [-2.95, 6.26, 11.43], [-1.48, 4.17, 11.43], [-2.95, 4.17, 13.51], [-1.48, 6.26, 13.51], [-2.95, 6.26, 15.6], [-1.48, 4.17, 15.6], [-2.95, 4.17, 17.69], [-1.48, 6.26, 17.69], [0.0, 2.09, 7.25], [-4.43, 4.17, 7.25], [0.0, 0.0, 9.34], [1.48, 2.09, 9.34], [0.0, 2.09, 11.43], [-4.43, 4.17, 11.43], [0.0, 0.0, 13.51], [1.48, 2.09, 13.51], [0.0, 2.09, 15.6], [-4.43, 4.17, 15.6], [0.0, 0.0, 17.69], [1.48, 2.09, 17.69], [0.0, 6.26, 7.25], [1.48, 4.17, 7.25], [0.0, 4.17, 9.34], [-1.48, 2.09, 9.34], [0.0, 6.26, 11.43], [1.48, 4.17, 11.43], [0.0, 4.17, 13.51], [-1.48, 2.09, 13.51], [0.0, 6.26, 15.6], [1.48, 4.17, 15.6], [0.0, 4.17, 17.69], [-1.48, 2.09, 17.69], [0.13, 2.55, 31.1], [-0.11, 5.84, 31.1], [-4.42, 4.2, 31.15], [-2.94, 6.28, 31.15], [2.2, 4.21, 29.98], [-2.19, 4.18, 29.97], [-1.48, 6.81, 28.53], [-4.41, 5.75, 28.53], [0.01, 4.2, 28.6], [-1.46, 2.11, 28.6], [-2.21, 4.2, 27.3], [2.23, 4.19, 27.3], [0.02, 2.62, 25.94], [-0.01, 5.77, 25.94], [-4.42, 4.2, 25.94], [-2.94, 6.28, 25.94], [2.13, 4.24, 24.64], [-2.11, 4.15, 24.64], [-1.47, 6.79, 23.42], [-4.43, 5.76, 23.42], [0.01, 4.18, 23.05], [-1.48, 2.11, 23.15], [-2.49, 4.41, 21.98], [2.5, 3.97, 21.98], [0.15, 2.33, 20.72], [-0.15, 6.06, 20.72], [-4.42, 4.2, 19.75], [-2.95, 6.28, 20.01], [1.57, 4.36, 19.56], [-1.57, 4.03, 19.56]], "relaxed_positions_A": [[-2.95, 6.26, 7.25], [-1.48, 4.17, 7.25], [-2.95, 4.17, 9.34], [-1.48, 6.26, 9.34], [-2.95, 6.26, 11.43], [-1.48, 4.17, 11.43], [-2.95, 4.17, 13.5], [-1.48, 6.26, 13.51], [-2.95, 6.26, 15.59], [-1.48, 4.18, 15.59], [-3.01, 4.16, 17.58], [-1.51, 6.26, 17.76], [0.0, 2.09, 7.25], [-4.43, 4.17, 7.25], [0.0, 0.0, 9.34], [1.48, 2.09, 9.34], [0.0, 2.09, 11.43], [-4.43, 4.17, 11.43], [-0.0, 0.0, 13.5], [1.48, 2.09, 13.51], [0.0, 2.09, 15.6], [-4.43, 4.17, 15.57], [0.06, 0.01, 17.58], [1.51, 2.09, 17.77], [0.0, 6.26, 7.25], [1.48, 4.17, 7.25], [0.0, 4.17, 9.34], [-1.48, 2.09, 9.34], [0.0, 6.26, 11.43], [1.48, 4.17, 11.43], [0.0, 4.17, 13.51], [-1.48, 2.09, 13.51], [-0.0, 6.25, 15.59], [1.48, 4.17, 15.59], [0.0, 4.17, 17.65], [-1.47, 2.09, 17.69], [0.12, 2.54, 31.11], [-0.12, 5.84, 31.11], [-4.42, 4.2, 31.15], [-2.94, 6.28, 31.15], [2.2, 4.21, 29.98], [-2.19, 4.18, 29.98], [-1.48, 6.81, 28.54], [-4.41, 5.75, 28.54], [0.0, 4.19, 28.6], [-1.47, 2.11, 28.6], [-2.22, 4.2, 27.3], [2.22, 4.19, 27.3], [0.02, 2.62, 25.94], [-0.01, 5.77, 25.94], [-4.42, 4.19, 25.94], [-2.95, 6.28, 25.94], [2.13, 4.24, 24.67], [-2.12, 4.15, 24.67], [-1.47, 6.79, 23.36], [-4.42, 5.77, 23.35], [0.0, 4.19, 23.13], [-1.47, 2.11, 23.18], [-2.45, 4.31, 22.03], [2.46, 4.08, 22.04], [0.13, 2.4, 20.64], [-0.12, 5.98, 20.64], [-4.42, 4.19, 19.83], [-2.95, 6.28, 20.34], [1.67, 4.32, 19.56], [-1.66, 4.07, 19.56]], "largest_force_eV_per_A": 0.062}, "run_times": ["structure search with the learned potential PET-MAD and D3 (66 atoms): 139 s on 16 vCPUs (AMD EPYC).", "r²SCAN+rVV10 relaxation of a slab in our DFT code, 6 runs (30 to 66 atoms): 39 to 2,307 s each on 16 vCPUs (AMD EPYC).", "r²SCAN+rVV10 single point of a slab in our DFT code, 3 runs (66 atoms): 288 to 1,940 s each on 60 vCPUs (AMD EPYC, Intel Xeon).", "r²SCAN+rVV10 relaxation of a slab in our DFT code (36 atoms): 44 s on 16 vCPUs (Intel Xeon).", "r²SCAN+rVV10 single point of a slab in our DFT code (36 atoms): 35 s on 16 vCPUs (Intel Xeon).", "r²SCAN+rVV10 single point of a slab in our DFT code, 3 runs (30 atoms): 89 to 129 s each on 16 vCPUs (AMD EPYC)."]}